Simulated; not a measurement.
{"formula": "Ti3Al5", "space_group": "Pmmm", "property": "optical response and colour of a metal", "method": {"name": "r²SCAN", "program": "dft", "known_error": "In our tests on 21 metals, its reflectance near 633 nm missed the measured one by 4 percentage points in the median, but by 19 to 28 in copper, TiN and AuAl₂, and in an earlier test by 38 in VN."}, "notes": ["The spectrum is that of independent particles, without local fields or spin–orbit coupling. The free electrons' damping isn't calculated, but taken as 0.1 eV. The transitions between bands are smeared by 0.1 eV, and their lifetimes, which would smooth peaks and dips, are left out.", "A reflectance is a flat surface's at normal incidence, and the colour is that of its mirror reflection in daylight. They and ε are means over polarisations. The film is free-standing and has that mean ε, and the sunlight is AM1.5G. The sphere is far smaller than the wavelength, and a value for a range is a mean over photon energy.", "The lowest plasmon is taken as the first energy at which ε₁ rises through zero with an ε₂ under 2, or under 5 if that zero is sharp. The strongest peak of energy loss can lie far higher. Over 8 eV ε₁ often grazes zero, so the plasmon can be many eV wide, and another zero could have counted. Its energy hasn't been tested against measurement."], "caution": "The crystal's structure or ground state is in some doubt; see the notes after the results.", "structure": {"cell": {"a": 3.901, "b": 4.02, "c": 8.078}, "sites": [["Ti", "1a", 0, 0, 0], ["Ti", "2s", 0.5, 0, 0.2652], ["Al", "1c", 0, 0, 0.5], ["Al", "1f", 0.5, 0.5, 0], ["Al", "1h", 0.5, 0.5, 0.5], ["Al", "2r", 0, 0.5, 0.2423]], "relaxed_in": "r²SCAN", "starting_structure": "a calculated one from the Materials Project"}, "values": {"unscreened_plasma_energy_of_free_electrons_eV": 3.84, "least_unscreened_plasma_energy_over_polarisations_eV": 3.49, "polarisation_of_plasmon_and_onset": "along a", "lowest_plasmon_eV": 16.61, "interband_onset_eV": null, "reflectance_percent": {"450 nm": 50, "550 nm": 53, "633 nm": 55, "650 nm": 55}, "permittivity_at_633_nm": {"ε1": -0.35, "ε2": 21}, "interband_ε2": {"0.5 eV": 56, "0.75 eV": 40, "1 eV": 30, "1.25 eV": 30, "1.5 eV": 25, "2 eV": 20, "3 eV": 14, "5 eV": 13}, "plasmonic_quality_−ε1/ε2_at_633_nm": 0.02, "colour_CIELAB": {"L*": 78, "a*": 0, "b*": 3, "C*": 3}, "sunlight_absorbed_by_an_opaque_piece_percent": 43, "daylight_through_a_10_nm_film_percent": 24, "width_of_hyperbolic_range_eV": 0.0, "absorption_of_a_small_sphere_in_water_um2_per_um3": {"400 to 700 nm": 15, "700 to 1350 nm": 5.1}, "mean_interband_ε2_from_800_to_2500_nm": 34}, "ground_state": {"method": "r²SCAN", "program": "dft", "energy_above_hull_meV_per_atom": 14, "magnetic_order": "none"}, "notes_on_the_results": {"notes": ["The free electrons' plasma energy is 3.84 eV (4.3 along a, 3.5 along b and 3.7 along c). The plasmon is given for light polarised along a, where the crystal conducts best. That polarisation's ε₁ first rises through zero at 1.03 eV, but with an ε₂ of 25 that is too damped to count as a plasmon. The lowest zero that is sharp, or has little loss, is the plasmon at 16.61 eV.", "Up to 8 eV, the mean ε₂ of the transitions between bands has a local peak of 15 at 5.5 eV. For light polarised along a, the ε₂ of the transitions between bands is already over 1 at 0.3 eV, the lowest energy that is looked at, so no onset is given. A clear window, in which it stays under 1 just above the plasmon, is looked for only where the plasmon lies under 5 eV.", "At 633 nm, by axis, ε is −0.81 + 20i along a, 3.5 + 20i along b and −3.7 + 22i along c. Depending on the polarisation, it reflects 55% along a, 51% along b and 59% along c, a contrast of 7 points by the unrounded values.", "The absorption of a small sphere of it in water has no strong, clear peak between 0.5 and 5 eV, but rises to 34 μm² per μm³ by 5 eV. The sphere's plasmon needs ε₁ near −3.5 and a small ε₂.", "From 0.90 eV to 3.54 eV, ε₁ is negative for one polarisation and positive for another, and that is the widest of several such stretches. But to count as hyperbolic it has to be larger in size than ε₂ in both, and no such range is 0.05 eV wide. Within that stretch it comes nearest at 2.14 eV, where ε is 0.48 + 18i along a, 4.6 + 20i along b and −4.3 + 19i along c.", "The remaining notes are on the crystal's structure and ground state.", "Another structure of this formula, one from Alexandria in space group I4/mmm, lies 6 meV per atom below the crystal."]}, "run_times": {"this_property": ["r²SCAN single point with independent-particle optics (8 atoms, 448 k-points, 224-point k-mesh for the optics, 81 bands, k·p interpolation between the k-points): 49 s on 4 vCPUs (Intel Xeon)."]}}